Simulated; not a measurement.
{"formula": "CuCrHfS4", "space_group": "P2", "property": "relaxed structure and formation energy", "method": {"name": "r²SCAN", "program": "dft", "known_error": "On compounds other than oxides and halides in our tests, it missed measured formation enthalpies by 0.06 eV per atom and volumes by 1.6% on average. Its competing phases and elements may have used any of our builds. Put on one zero, their energies agreed within 0.13 meV per atom in nine of ten, but about one magnetic run in fifty ended in another state."}, "notes": ["A learned potential took the relaxation's first steps, and DFT finished it. No distortion of lower symmetry was looked for, except any that an order of spins or orbitals brings, so the crystal may be unstable against one.", "The values with spin–orbit coupling rest on a further run, with no atom moved and the spins started along c. All the others leave it out.", "The hull is built from a list of measured and predicted phases of these elements, in the same method. Most of those were relaxed by a learned potential and then loosely by DFT, which in a few left the potential's cell as it was.", "In our tests the cohesive energies of 22 transition metals missed by 0.4 eV per atom on average, and a compound carries its elements' errors in proportion.", "A label such as Cu1 counts that element's sites, in the structure's order.", "Its gap is called direct or indirect in the zone of the magnetic cell, which is twice as large as the crystal's primitive cell and folds its bands.", "r²SCAN can choose the wrong magnetic order, or give one to a crystal that really has none."], "caution": "Some of these results are doubtful; see the notes after them.", "values": {"formation_energy_eV_per_atom": -1.173, "energy_above_hull_meV_per_atom": 81, "cohesive_energy_eV_per_atom": 4.82, "band_gap_eV": 0.86, "gap_is_direct": false, "least_direct_gap_eV": 1.1, "density_g_per_cm3": 5.41, "volume_Å3_per_atom": 18.51, "magnetic_order": "antiferromagnetic", "kind_of_order_is_decided_in_this_method": true, "net_moment_μB_per_formula_unit": 0.0, "formation_energy_with_spin_orbit_eV_per_atom": -1.171, "band_gap_with_spin_orbit_eV": 0.85, "dimensions_of_bonding": 3, "is_polar": true, "nearest_neighbours_Å": {"Cu–S": 2.35, "Cr–S": 2.41, "Hf–S": 2.49}, "neighbours": {"Cu1": "6 S (2 at 2.35, 2 at 2.37 and 2 at 3.06 Å) and 2 Cr at 3.03 Å", "Cu2": "4 S (2 at 2.36 and 2 at 2.42 Å) and 2 Hf at 3.08 Å [CuS₄, with angles of 98, 99, 127 and 142°]", "Cr1 and Cr2": "6 S at 2.41 to 2.46 Å [CrS₆ octahedron, angles 86 to 93°]", "Hf1": "6 S (2 at 2.50, 2 at 2.53 and 2 at 2.59 Å) and 2 Cu at 3.08 Å [HfS₆ octahedron, angles 84 to 94°]", "Hf2": "6 S (2 at 2.49, 2 at 2.54 and 2 at 2.59 Å) [HfS₆ octahedron, angles 84 to 94°]", "S1 and S2": "1 Cu at 2.37 to 2.42 Å, 1 Cr at 2.44 to 2.45 Å and 2 Hf at 2.53 to 2.59 Å", "S3": "2 Cu at 2.36 and 3.06 Å, 2 Cr at 2.44 and 2.45 Å and 1 Hf at 2.50 Å", "S4": "1 Cu at 2.35 Å, 2 Cr at 2.41 and 2.46 Å and 1 Hf at 2.49 Å"}, "shortest_distances_of_other_pairs_Å": {"Cu–Cu": 3.27, "Cr–Hf": 3.47, "Cr–Cr": 3.55, "Hf–Hf": 3.63}, "lowest_mixture_of_other_formulas": [{"formula": "Cu2Cr3HfS8", "space_group": "Pmna", "share_of_atoms": 0.667, "formation_energy_eV_per_atom": -1.072, "structure_is_by_analogy": true}, {"formula": "HfS2", "space_group": "P-3m1", "share_of_atoms": 0.286, "formation_energy_eV_per_atom": -1.804, "structure_is_from": "the Materials Project"}, {"formula": "Cu", "share_of_atoms": 0.048}], "energy_above_that_mixture_meV_per_atom": 57}, "structure": {"cell": {"a": 5.972, "b": 7.187, "c": 6.088, "beta": 97.27}, "sites": [["Cu", "1a", 0, 0, 0], ["Cu", "1a", 0, 0.4552, 0], ["Cr", "1c", 0.5, 0.0708, 0], ["Cr", "1d", 0.5, 0.3263, 0.5], ["Hf", "1c", 0.5, 0.5593, 0], ["Hf", "1d", 0.5, 0.8334, 0.5], ["S", "2e", 0.2572, 0.5654, 0.311], ["S", "2e", 0.2571, 0.828, 0.8135], ["S", "2e", 0.264, 0.3089, 0.7999], ["S", "2e", 0.2699, 0.0829, 0.2981]], "relaxed_in": "r²SCAN", "before_relaxation": {"source": "a calculated one from the Alexandria database", "space_group": "P2", "cell": {"a": 5.999, "b": 7.135, "c": 6.078, "beta": 96.43}, "sites": [["Cu", "1a", 0, 0, 0], ["Cu", "1a", 0, 0.435, 0], ["Cr", "1c", 0.5, 0.0421, 0], ["Cr", "1d", 0.5, 0.3041, 0.5], ["Hf", "1c", 0.5, 0.5333, 0], ["Hf", "1d", 0.5, 0.8075, 0.5], ["S", "2e", 0.2552, 0.5404, 0.3142], ["S", "2e", 0.2552, 0.8021, 0.8165], ["S", "2e", 0.2639, 0.2808, 0.8012], ["S", "2e", 0.2715, 0.06, 0.301]]}}, "notes_on_the_results": {"notes": ["Through its 6 S, Cu1 shares faces with 2 Cr, an edge with 1 Cu, and corners with 4 Cr and 8 Hf. Through its 4 S, Cu2 shares edges with 1 Cu and 2 Hf, and corners with 6 Cr and 2 Hf. Through its 6 S, Cr1 shares faces with 2 Cu, edges with 2 Cr and 4 Hf, and corners with 2 Cu. Through its 6 S, Cr2 shares edges with 2 Cr and 4 Hf, and corners with 8 Cu. Through its 6 S, Hf1 shares edges with 2 Cu, 4 Cr and 2 Hf, and corners with 4 Cu. Through its 6 S, Hf2 shares edges with 4 Cr and 2 Hf, and corners with 6 Cu.", "The formation energy is relative to fcc Cu, antiferromagnetic bcc Cr, hcp Hf and orthorhombic S₈.", "The crystal lies 81 meV per atom above another structure of this formula, one from the Materials Project in space group Imma. That structure has a formation energy of −1.254 eV per atom and 18.6 Å³ per atom, and is listed with 14 atoms in its primitive cell. On its own mesh of k-points, that structure's gap is 0.5 eV in r²SCAN (a full calculation may find another magnetic order, and a gap that differs by about 1 eV).", "Without a U, the gap in r²SCAN of a compound with moments on an open d shell can be several times too narrow."]}, "run_times": {"relaxation_and_ground_state": ["The learned potential PET-OMat, first guess at the structure, which DFT may not use (14 atoms): 8 s on 4 vCPUs (Intel Xeon).", "r²SCAN single point, 8 runs (14 atoms): from 29 s to 52 s (both of those: 72 k-points, spin-polarised, light settings) on 4 vCPUs (Intel Xeon), summing to 5.5 min.", "r²SCAN single point, 15 runs (spin-polarised): from 16 s (28 atoms, 36 k-points, light settings) to 57 s (28 atoms, 80 k-points) on 16 vCPUs, summing to 7.4 min.", "r²SCAN relaxation (14 atoms, 90 k-points, spin-polarised, 7 steps): 38 s on 16 vCPUs (Intel Xeon).", "r²SCAN single point with band energies, 4 runs (28 atoms, spin-polarised): from 41 s (24 k-points, bands at 13 k-points) to 2.8 min (80 k-points, bands at 119 k-points) on 16 vCPUs (Intel Xeon), summing to 6.1 min.", "r²SCAN+SOC single point with band energies (28 atoms, 24 k-points, bands at 13 k-points): 84 s on 16 vCPUs (Intel Xeon).", "Together these used 4.5 vCPU-hours."]}}